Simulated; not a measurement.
{"formula": "K4CaF6", "space_group": "R-3c", "property": "refractive index and optical absorption", "method": {"name": "r²SCAN by independent particles, moved to HSE06's gap, without excitons, local fields, phonons or spin–orbit coupling", "program": "dft", "known_error": "In our tests on 54 crystals with direct gaps over 1.2 eV, it missed the refractive index measured below the gap by 3% on average, while Abbe numbers were about a quarter too high, and absorption near the edge was often only half the measured."}, "notes": ["The onsets rest on HSE06's gap, which is too narrow in such halides, and leave out excitons, which lower a real edge and so take back part of that error. In our tests on five, that gap lay from 1.5 eV under the measured edge of absorption to 0.3 above it.", "The remaining notes are on the crystal's structure and ground state.", "The gap of a halide in r²SCAN is typically 25 to 35% too narrow, by our tests."], "structure": {"cell": {"a": 10.321, "c": 12.776}, "sites": [["K", "6a", 0, 0, 0.25], ["K", "18e", 0.3593, 0, 0.25], ["Ca", "6b", 0, 0, 0], ["F", "36f", 0.0271, 0.1871, 0.3974]], "relaxed_in": "r²SCAN", "starting_structure": "a calculated one from the Alexandria database"}, "values": {"refractive_index_at_long_wavelengths": 1.4, "electronic_permittivity": 1.96, "refractive_index_at_589_nm": 1.41, "refractive_index_at_589_nm_by_polarisation": {"across c": 1.4, "along c": 1.41}, "birefringence_at_long_wavelengths": 0.006, "birefringence_at_589_nm": 0.006, "abbe_number": 100, "onset_of_direct_absorption_at_1_per_μm_eV": 8.42, "onset_above_band_gap_eV": 0.02, "onset_of_direct_absorption_at_10_per_μm_eV": 9.27, "direct_absorption_at_589_nm_per_μm": 0, "efficiency_of_an_ideal_solar_cell_0.5_μm_thick_by_direct_absorption_percent": 0.0}, "ground_state": {"method": "r²SCAN", "program": "dft", "energy_above_hull_meV_per_atom": 29, "magnetic_order": "none"}, "notes_on_the_results": {"notes": ["Every transition is moved up by 1.31 eV, which makes the least direct gap 8.39 eV, as in HSE06. That is also its band gap.", "The transition across r²SCAN's least direct gap, at Γ, is allowed: its Kane energy 2|p|²/m is 2.48 eV, as a mean over polarisations (3.7 across c and 0.00 along c). That is summed over the 2 transitions within about 0.03 eV of the lowest.", "The polarisations' onsets lie close together: their spread, from where one reaches 1 per μm to where all do, is 0.07 eV.", "Up to 15 eV, the mean ε₂, smoothed by 0.1 eV, has peaks of 2.0 at 11.7 eV, 2.3 at 12.8 eV and 1.8 at 14.5 eV."]}, "run_times": {"this_property": ["HSE06 single point with band energies (22 atoms, 3×3×3 k-mesh, bands at 5 k-points): 32 s on 16 vCPUs (AMD EPYC).", "r²SCAN single point with independent-particle optics (22 atoms, 54 k-points, 188 bands, k·p interpolation between the k-points): 66 s on 4 vCPUs (Intel Xeon).", "r²SCAN single point with independent-particle optics (22 atoms, 54 k-points, 1 k-point for the optics, 67 empty bands): 42 s on 4 vCPUs (Intel Xeon).", "Together these used 16 vCPU-minutes."]}}